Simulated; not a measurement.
{"formula": "Mg3Ta6O11", "space_group": "P-3m1", "property": "surface energy and band edges", "of": {"face": "(0 0 0 1)", "terminations": ["Mg, with Mg at 0.56 Å and 3 O at 1.29 Å beneath it as cut", "Mg, with 3 O at 0.73 Å beneath it as cut"]}, "method": {"name": "r²SCAN on a slab, with HSE06 for the band edges that are marked so", "program": "dft", "known_error": "In our tests on ten faces, ionisation energies were on average 0.4 eV off in HSE06 and 0.8 in r²SCAN, and up to 1.1 and 1.7 too low (MgO), and seven faces' affinities 0.3 and 0.4 eV off on average, and up to 0.9 and 1.2; the surface energy is untested."}, "notes": ["Those differ slightly, which adds to the error of any difference between the runs, and can by itself fail a check.", "The band edges given are the crystal's own.", "The surface stress is rough: in our test on one face of a metal, it went from 0.8 to 1.9 N/m with the mesh and the thickness.", "The cut breaks 15.8 Mg–O (1.98 to 2.08 Å) bonds per nm², for the two new faces together.", "The slab's two sides differ, so its energy and stress are their means, and any pair of numbers is in the order of the terminations.", "The slab is bare and stoichiometric. A learned potential (PET-OMat) chose its cut and starting positions, from which r²SCAN relaxed it, with its middle held. A reconstruction may have been missed.", "The remaining notes are on the crystal's structure and ground state.", "With spin–orbit coupling a gap in r²SCAN is usually too narrow, so it needn't be nearer the real one than the gap without."], "caution": "Some of these results are doubtful; see the notes after them.", "values": {"mean_surface_energy_J_per_m2": 1.59, "ionisation_energy_eV": [3.84, 3.24], "electron_affinity_eV": [3.17, 2.57], "ionisation_energy_hse06_eV": [3.99, 3.74], "electron_affinity_hse06_eV": [2.64, 2.39], "work_function_eV": [3.69, 3.09], "mean_tensile_surface_stress_averaged_over_directions_N_per_m": -0.9, "outer_atoms_move_out_from_slab_middle_A": [{"Mg": 0.01}, {"Mg": -0.36}]}, "structure": {"cell": {"a": 6.043, "c": 7.466}, "sites": [["Mg", "1a", 0, 0, 0], ["Mg", "2d", "1/3", "2/3", 0.0744], ["Ta", "6i", 0.1532, 0.8468, 0.6519], ["O", "2d", "1/3", "2/3", 0.8091], ["O", "3f", 0.5, 0, 0.5], ["O", "6i", 0.1563, 0.8437, 0.1725]], "relaxed_in": "r²SCAN", "starting_structure": "a guess, made by putting other elements into another crystal's structure, and relaxing or resizing it with learned potentials", "slab": {"atoms": 60, "thickness_A": 22.4, "surface_cell": {"a": 6.04, "b": 6.04, "gamma": 120.0}}}, "ground_state": {"method": "r²SCAN", "program": "dft", "energy_above_hull_meV_per_atom": 6, "magnetic_order": "none"}, "notes_on_the_results": {"notes": ["The slab has no gap, because its faces have states of their own or charge passes between them. Moments or a larger reconstruction could open a gap and lower the energy.", "HSE06 was run on a mesh that is coarse for a slab with no gap, so its band edges are less sure.", "The values leave out spin–orbit coupling, which takes the crystal's gap from 0.67 to 0.51 eV, and can move both band edges.", "Another cut of this face gives 1.57 J/m².", "The remaining notes are on the crystal's structure and ground state.", "At its size, the gap in r²SCAN is typically 20 to 40% too narrow, by our tests, and can be under half the real one."]}, "run_times": {"this_property": ["The learned potential PET-OMat, first guess at the structure, which DFT may not use (20 atoms): 11 s on 4 vCPUs (AMD EPYC).", "The learned potential PET-OMat, screening and relaxations of candidate slabs, 3 runs (at most 128 atoms): from 2.1 min (1 face) to 11 min (13 faces) on 16 vCPUs (AMD EPYC), summing to 16 min.", "r²SCAN single point, 24 runs: from 15 s (20 atoms, 9×9×9 k-mesh) to 24 min (200 atoms, 30 k-points, cell with vacuum) on 16 vCPUs (AMD EPYC), summing to 1.7 h.", "r²SCAN single point, 5 runs: from 18 s (20 atoms, 5×5×5 k-mesh) to 75 s (40 atoms, 9 k-points, cell with vacuum) on 4 vCPUs (AMD EPYC), summing to 3.8 min.", "r²SCAN relaxation in a fixed cell, 11 runs (cell with vacuum): from 25 s (40 atoms, 16 k-points, 6 steps) to 23 min (200 atoms, 12 k-points, 8 steps) on 16 vCPUs (AMD EPYC), summing to 51 min.", "HSE06 single point with band energies (20 atoms, 100 k-points, bands at 2 k-points): 60 s on 16 vCPUs (AMD EPYC).", "r²SCAN single point with band energies (20 atoms, 100 k-points, bands at 1 k-point): 15 s on 4 vCPUs (AMD EPYC).", "r²SCAN single point with band energies (60 atoms, 20 k-points, bands at 16 k-points, cell with vacuum): 73 s on 16 vCPUs (AMD EPYC).", "HSE06 single point, 3 runs (cell with vacuum): from 6.7 min (40 atoms, 16 k-points) to 7.0 h (60 atoms, 16 k-points) on 16 vCPUs (AMD EPYC), summing to 7.3 h.", "HSE06 single point, 2 runs (cell with vacuum): 67 min (80 atoms, 8 k-points) and 2.8 h (120 atoms, 6 k-points) on 32 vCPUs.", "r²SCAN relaxation in a fixed cell, 3 runs (cell with vacuum): from 9.8 min (60 atoms, 36 k-points, 5 steps) to 49 min (100 atoms, 36 k-points, 7 steps) on 16 vCPUs (AMD EPYC), summing to 73 min.", "r²SCAN single point, 3 runs (cell with vacuum): from 70 s (60 atoms, 16 k-points) to 18 min (100 atoms, 81 k-points) on 16 vCPUs (AMD EPYC), summing to 24 min.", "Together these used 313 vCPU-hours.", "These runs were for 6 cuts of its faces together."]}}